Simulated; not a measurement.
{"formula": "Ge2SiO6", "space_group": "Ibam", "property": "band gap", "method": {"name": "HSE06, without phonons or spin–orbit coupling, but for the values that name the coupling", "program": "dft"}, "notes": ["Coordinates of k are in the reciprocal axes of the conventional cell."], "values": {"band_gap_eV": 5.9, "gap_type": "indirect", "valence_top_at": "zone-boundary point k = (0, 1, 0)", "conduction_bottom_at": "Γ", "least_direct_gap_eV": 5.95, "least_direct_gap_at": "Γ", "band_gap_with_spin_orbit_eV": 5.9}, "structure": {"cell": {"a": 5.161, "b": 11.198, "c": 9.37}, "sites": [["Ge", "8j", 0.1214, 0.1661, 0], ["Si", "4a", 0, 0, 0.25], ["O", "8j", 0.2092, 0.7996, 0], ["O", "16k", 0.1887, 0.0819, 0.1514]], "relaxed_in": "r²SCAN", "starting_structure": "a calculated one from the Alexandria database"}, "ground_state": {"method": "r²SCAN", "program": "dft", "energy_above_hull_meV_per_atom": 76, "band_gap_eV": 4.66, "magnetic_order": "none"}, "notes_on_the_results": {"notes": ["Spin–orbit coupling doesn't change the gap in r²SCAN on this structure, and so is taken not to change HSE06's.", "The remaining notes are on the crystal's structure and ground state.", "The crystal's relaxation began in space group C2/c with 18 atoms in the primitive cell, and ended within 0.03 Å of the higher symmetry of space group Ibam."], "on_the_method": {"known_error": "In our tests on crystals other than halides to which it gave 4 to 6 eV, HSE06 missed 14 measured band gaps by 0.4 eV on average, nearly always too narrow, and 28 edges of absorption by as much, either way."}}, "run_times": {"this_property": ["HSE06 single point with band energies (18 atoms, 18 k-points, bands at 1 k-point): 38 s on 16 vCPUs (AMD EPYC).", "r²SCAN+SOC single point with band energies (18 atoms, 45 k-points, with a search for the band edges): 3.0 min on 16 vCPUs (AMD EPYC).", "Together these used 57 vCPU-minutes.", "Of these, the runs added for a study of the band edges with spin–orbit coupling used 47 vCPU-minutes."]}}